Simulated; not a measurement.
{"material": "amorphous Ca₀.₇Ti₀.₃O₁.₃ on GaN", "family": "amorphous insulators on GaN and silicon carbide", "design": {"channel": "GaN", "host": "Ca", "guest": "Ti", "share": 0.3, "nitrogen": 0}, "what": "one cell of amorphous Ca₀.₇Ti₀.₃O₁.₃", "formula": "Ca33Ti14O61", "method": "Quenched from the melt with the learned potential PET-MAD, which also gave the vibrations, and relaxed with its cell in r²SCAN (our DFT code). The gap with vibrations is from one snapshot, so its difference from the gap at rest is noisy. A gap is at Γ. It passes over one filled level for every 20 anions, and up to as many empty ones that are spread over fewer than ten atoms. The optical permittivity is from r²SCAN in VASP.", "check_against_measurements": {"summary": "Barriers for holes were compared with 18 photoemission values from three groups, mostly of simple oxides on GaN. A change of insulator within one group's values was 0.63 eV off, against 1.03 eV for predicting no change, but among the metal oxides alone it was hardly better than predicting no change. Barriers for electrons failed the same check (1.6 eV off, no better than no change), and oxynitrides, the interface's own dipole and the other properties are unchecked.", "properties": {"barrier for holes": {"bar": "missed, with an error in a change of 0.63 eV, where 0.5 was allowed and predicting no change gives 1.03", "least_change_taken_as_resolved": "0.65 eV"}}, "failed": {"barrier for electrons": "an error in a change of 1.63 eV, against a bar of 0.50 and 1.60 for predicting no change"}}, "known_limit": "Against 12 measured cases on GaN and SiC, ten of this method's conduction edges were within about 0.8 eV, as often high as low. MgO's was about 3 eV too low, and that of an oxide of Al and Ti 1.5 eV too high. So a change in the barrier for electrons between insulators was no better than predicting none.", "caveats": ["By our own rule, a cell is partly crystallised if its cations' strongest Bragg peak is over half a perfect crystal's. Glassy ones have 0.15 to 0.4 of it, and some lie between.", "The hybrid's gaps of these glasses can miss those of real films by about 2 eV either way. Silica's is 9.9 eV against a measured 8.9 (Afanas'ev and Stesmans, 2000), and MgO's barriers on GaN are 2.3 eV for holes and 0.1 for electrons, against a measured 1.2 and 2.8 (Supardan and colleagues, 2019)."], "quench_ps": 14.4, "partly_crystallised": false, "density_g_cm3": 2.906, "optical_permittivity_zz": 3.264, "gap_ev": {"r2scan": 3.7, "hse06": 4.698, "dielectric_dependent_pbe0": 5.92, "dielectric_dependent_pbe0_with_vibrations": 5.873}, "cations": {"Ca": {"anions_around": 5.636, "median_bond_angstrom": 2.367}, "Ti": {"anions_around": 4.571, "median_bond_angstrom": 1.842}}, "largest_force_left_ev_angstrom": 0.048, "structure_from_learned_potential": {"lattice_angstrom": [[11.944, 0.0, 0.0], [0.0, 11.944, 0.0], [0.0, 0.0, 11.944]], "sites_fractional": [["Ca", 0.7396, 0.3419, 0.0406], ["O", 0.0718, 0.9992, 0.4085], ["O", 0.918, 0.7454, 0.3971], ["Ca", 0.1377, 0.8887, 0.0513], ["Ca", 0.276, 0.717, 0.573], ["Ti", 0.971, 0.9389, 0.8332], ["O", 0.9814, 0.8849, 0.6879], ["Ca", 0.5291, 0.4755, 0.8251], ["Ca", 0.55, 0.5349, 0.2802], ["O", 0.6426, 0.4785, 0.4369], ["Ca", 0.7879, 0.6043, 0.1367], ["O", 0.901, 0.2427, 0.4223], ["Ti", 0.0012, 0.7511, 0.2681], ["Ca", 0.8394, 0.5344, 0.8587], ["Ca", 0.4582, 0.9781, 0.9979], ["Ca", 0.5436, 0.6918, 0.0448], ["Ti", 0.2689, 0.3029, 0.6698], ["Ti", 0.6223, 0.8752, 0.539], ["Ca", 0.7622, 0.1273, 0.5424], ["O", 0.6784, 0.1466, 0.7062], ["O", 0.0463, 0.4104, 0.5413], ["O", 0.043, 0.5673, 0.8355], ["O", 0.7722, 0.9931, 0.1878], ["Ca", 0.2542, 0.41, 0.9204], ["O", 0.8962, 0.251, 0.9256], ["O", 0.6573, 0.7505, 0.1888], ["Ca", 0.4926, 0.8349, 0.2698], ["O", 0.555, 0.4311, 0.6489], ["O", 0.5235, 0.991, 0.1693], ["O", 0.3856, 0.5539, 0.9347], ["O", 0.6844, 0.4574, 0.1817], ["O", 0.7273, 0.6708, 0.9532], ["O", 0.6901, 0.4122, 0.8769], ["O", 0.0829, 0.0404, 0.8298], ["Ca", 0.5653, 0.6141, 0.5765], ["O", 0.6174, 0.8545, 0.9188], ["Ti", 0.0568, 0.4895, 0.7017], ["O", 0.02, 0.8246, 0.9177], ["O", 0.1741, 0.2156, 0.2061], ["Ca", 0.5002, 0.1704, 0.6744], ["O", 0.2216, 0.4979, 0.3598], ["Ti", 0.9341, 0.3074, 0.5569], ["O", 0.4178, 0.3888, 0.3211], ["Ti", 0.1772, 0.8909, 0.387], ["Ca", 0.2481, 0.3841, 0.2138], ["Ti", 0.6459, 0.0798, 0.1653], ["O", 0.6644, 0.125, 0.0196], ["Ti", 0.3118, 0.6895, 0.9246], ["O", 0.7574, 0.9431, 0.5008], ["Ca", 0.0365, 0.2291, 0.8051], ["O", 0.8394, 0.9753, 0.9011], ["O", 0.8031, 0.6875, 0.7348], ["Ca", 0.0626, 0.5712, 0.435], ["O", 0.1616, 0.4544, 0.0711], ["O", 0.0483, 0.6132, 0.2385], ["Ca", 0.7638, 0.8444, 0.3194], ["O", 0.4059, 0.7982, 0.9631], ["O", 0.4492, 0.8332, 0.5818], ["O", 0.3262, 0.922, 0.3477], ["O", 0.9361, 0.4, 0.7286], ["O", 0.2736, 0.0345, 0.0262], ["O", 0.0919, 0.6184, 0.6177], ["Ca", 0.7668, 0.8505, 0.0453], ["O", 0.6508, 0.8647, 0.6965], ["O", 0.3276, 0.3387, 0.5339], ["O", 0.1667, 0.7375, 0.4126], ["Ti", 0.3876, 0.9516, 0.4931], ["O", 0.3719, 0.287, 0.7791], ["Ca", 0.4734, 0.1949, 0.3723], ["Ca", 0.0475, 0.6014, 0.0346], ["Ca", 0.0009, 0.1411, 0.2854], ["Ca", 0.2452, 0.6681, 0.2324], ["O", 0.948, 0.1777, 0.6374], ["O", 0.2359, 0.9099, 0.5425], ["Ca", 0.2745, 0.0996, 0.837], ["Ti", 0.1719, 0.1387, 0.0744], ["O", 0.1766, 0.401, 0.7465], ["Ca", 0.0862, 0.0318, 0.6003], ["O", 0.6261, 0.1964, 0.2597], ["Ca", 0.0862, 0.7342, 0.7654], ["O", 0.4286, 0.6656, 0.2054], ["O", 0.6619, 0.7452, 0.4788], ["O", 0.8939, 0.4919, 0.0344], ["Ca", 0.4599, 0.8422, 0.771], ["Ti", 0.3443, 0.4571, 0.4368], ["O", 0.3983, 0.586, 0.4942], ["Ca", 0.0001, 0.3434, 0.0609], ["O", 0.8796, 0.2493, 0.1732], ["O", 0.1951, 0.1751, 0.6769], ["Ti", 0.6833, 0.7396, 0.8154], ["O", 0.3987, 0.0937, 0.5296], ["O", 0.5608, 0.6607, 0.7711], ["O", 0.0466, 0.0597, 0.0978], ["O", 0.5976, 0.235, 0.4988], ["Ca", 0.8676, 0.1071, 0.0404], ["O", 0.2042, 0.7075, 0.0304], ["O", 0.5388, 0.9468, 0.4241], ["O", 0.7846, 0.3439, 0.5849], ["Ca", 0.761, 0.323, 0.3001], ["Ca", 0.8558, 0.7899, 0.5803], ["Ca", 0.6655, 0.0186, 0.8344], ["O", 0.2779, 0.7313, 0.7784], ["O", 0.4506, 0.0306, 0.8127], ["O", 0.9005, 0.7709, 0.1589], ["Ti", 0.6404, 0.3734, 0.5421], ["O", 0.1685, 0.2369, 0.9558], ["O", 0.1256, 0.8445, 0.2339], ["Ca", 0.7804, 0.285, 0.7769]]}, "structure_after_r2scan": {"lattice_angstrom": [[12.116, 0.138, 0.233], [0.138, 11.848, -0.166], [0.233, -0.166, 11.826]], "sites_fractional": [["Ca", 0.7462, 0.3488, 0.0459], ["O", 0.071, 0.0069, 0.4077], ["O", 0.918, 0.7474, 0.4013], ["Ca", 0.1217, 0.891, 0.0486], ["Ca", 0.2769, 0.7206, 0.5681], ["Ti", 0.965, 0.9324, 0.8378], ["O", 0.9735, 0.8796, 0.6892], ["Ca", 0.5356, 0.4714, 0.8336], ["Ca", 0.5534, 0.5564, 0.2996], ["O", 0.6509, 0.4754, 0.4451], ["Ca", 0.7921, 0.6088, 0.1387], ["O", 0.8811, 0.2438, 0.4312], ["Ti", 0.0055, 0.7573, 0.2719], ["Ca", 0.853, 0.5214, 0.8558], ["Ca", 0.4364, 0.9686, 0.011], ["Ca", 0.5497, 0.6868, 0.0486], ["Ti", 0.2805, 0.2585, 0.6424], ["Ti", 0.606, 0.8732, 0.5196], ["Ca", 0.7599, 0.1209, 0.541], ["O", 0.6868, 0.1284, 0.7169], ["O", 0.029, 0.4147, 0.5272], ["O", 0.0711, 0.5475, 0.8311], ["O", 0.767, 0.9976, 0.1821], ["Ca", 0.2389, 0.414, 0.8932], ["O", 0.9015, 0.2551, 0.9332], ["O", 0.6631, 0.761, 0.1759], ["Ca", 0.4997, 0.8432, 0.2782], ["O", 0.5424, 0.4438, 0.6526], ["O", 0.5249, 0.998, 0.1659], ["O", 0.3748, 0.5443, 0.9224], ["O", 0.6851, 0.4708, 0.1887], ["O", 0.7318, 0.6605, 0.9537], ["O", 0.6975, 0.4077, 0.879], ["O", 0.0783, 0.027, 0.8418], ["Ca", 0.5637, 0.6235, 0.5799], ["O", 0.638, 0.8525, 0.8966], ["Ti", 0.0729, 0.4747, 0.685], ["O", 0.0036, 0.8128, 0.9211], ["O", 0.1699, 0.2281, 0.2017], ["Ca", 0.5108, 0.153, 0.6878], ["O", 0.2283, 0.5026, 0.349], ["Ti", 0.9229, 0.3111, 0.5648], ["O", 0.4291, 0.3991, 0.3122], ["Ti", 0.1794, 0.8985, 0.3844], ["Ca", 0.2633, 0.3871, 0.1977], ["Ti", 0.6435, 0.089, 0.1701], ["O", 0.6722, 0.1521, 0.0321], ["Ti", 0.3168, 0.6883, 0.9177], ["O", 0.7445, 0.9337, 0.4884], ["Ca", 0.0387, 0.2244, 0.8034], ["O", 0.8381, 0.9848, 0.9096], ["O", 0.8183, 0.6761, 0.7351], ["Ca", 0.0678, 0.575, 0.4307], ["O", 0.1674, 0.4563, 0.0646], ["O", 0.0551, 0.6191, 0.2359], ["Ca", 0.7683, 0.8479, 0.3076], ["O", 0.4196, 0.7883, 0.9578], ["O", 0.4382, 0.8483, 0.5838], ["O", 0.3275, 0.9367, 0.3552], ["O", 0.9499, 0.3897, 0.7277], ["O", 0.2621, 0.0277, 0.0246], ["O", 0.1134, 0.6091, 0.6125], ["Ca", 0.7775, 0.8462, 0.0374], ["O", 0.647, 0.8098, 0.6552], ["O", 0.327, 0.3275, 0.5077], ["O", 0.1702, 0.7447, 0.4097], ["Ti", 0.3728, 0.9678, 0.5071], ["O", 0.3645, 0.2583, 0.7645], ["Ca", 0.4718, 0.2005, 0.3949], ["Ca", 0.0555, 0.6035, 0.032], ["Ca", 0.0025, 0.1576, 0.2941], ["Ca", 0.2504, 0.6724, 0.2255], ["O", 0.9381, 0.1759, 0.6393], ["O", 0.2271, 0.9172, 0.5464], ["Ca", 0.2713, 0.088, 0.8319], ["Ti", 0.1658, 0.1419, 0.0729], ["O", 0.188, 0.3793, 0.7086], ["Ca", 0.0697, 0.0253, 0.6012], ["O", 0.6252, 0.1981, 0.278], ["Ca", 0.0873, 0.7222, 0.7655], ["O", 0.4343, 0.6783, 0.207], ["O", 0.6102, 0.7545, 0.4224], ["O", 0.9032, 0.498, 0.0343], ["Ca", 0.4763, 0.8372, 0.7724], ["Ti", 0.3457, 0.4586, 0.4287], ["O", 0.4045, 0.5864, 0.4889], ["Ca", 0.0056, 0.3486, 0.0674], ["O", 0.8825, 0.2627, 0.183], ["O", 0.1804, 0.1551, 0.6765], ["Ti", 0.6918, 0.7214, 0.8166], ["O", 0.3732, 0.1139, 0.5632], ["O", 0.565, 0.6498, 0.7835], ["O", 0.0422, 0.0673, 0.1065], ["O", 0.596, 0.2339, 0.5205], ["Ca", 0.8702, 0.1153, 0.0519], ["O", 0.2072, 0.7152, 0.0245], ["O", 0.5233, 0.984, 0.4406], ["O", 0.7765, 0.3508, 0.61], ["Ca", 0.7528, 0.3333, 0.3085], ["Ca", 0.844, 0.7938, 0.5865], ["Ca", 0.6621, 0.0352, 0.8689], ["O", 0.2795, 0.7351, 0.7762], ["O", 0.4579, 0.0242, 0.8293], ["O", 0.9059, 0.7786, 0.1645], ["Ti", 0.6383, 0.3763, 0.5562], ["O", 0.1655, 0.234, 0.9503], ["O", 0.1295, 0.8493, 0.2327], ["Ca", 0.7885, 0.2691, 0.7853]]}, "run_times": ["r²SCAN and HSE06 on the channel's crystal in our DFT code (4 atoms): 11 s on 16 vCPUs (Intel Xeon).", "melt, quench and vibrations of the glass with PET-MAD, 6 runs (108 atoms): 2,183 to 3,921 s each on 4 vCPUs (AMD EPYC).", "r²SCAN relaxation of the glass in our DFT code, 6 runs (108 atoms): 169 to 1,045 s each on 16 vCPUs (Intel Xeon).", "levels of the glass in our DFT code, once with HSE06 and twice with dielectric-dependent PBE0, 6 runs (108 atoms): 362 to 1,057 s each on 16 vCPUs (AMD EPYC, Intel Xeon).", "melt and quench of the insulator on the channel with PET-MAD, 10 runs (292 atoms): 679 to 2,057 s each on 16 vCPUs (AMD EPYC, Intel Xeon).", "r²SCAN relaxation of the stack in our DFT code, 10 runs (382 atoms): 493 to 1,158 s each on 16 vCPUs (AMD EPYC, Intel Xeon)."]}